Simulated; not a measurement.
{"formula": "BaNi2P4", "space_group": "Immm", "property": "phonon-limited electrical resistivity", "method": {"name": "Harmonic phonons and their coupling to the electrons by linear response in r²SCAN, without spin–orbit coupling, and then the Boltzmann equation, whose result our own script scales to the converged plasma energy", "program": "dft", "known_error": "In our tests it gave 0.35 to 1.6 times the measured resistivities of 37 compounds, and typically 0.85 times."}, "notes": ["The mesh of phonons stands for a supercell 13 Å wide. The electrons' smearing of 0.4 eV, with which the phonons were calculated, can hide a weak charge-density wave. For the sums over the Fermi surface, the phonons and their coupling were interpolated onto a much denser mesh.", "The resistivity that is given without an axis is the inverse of the conductivity's mean over directions, the mean free path is a mean too, and the plasma energy a root mean square.", "In our tests on 20 superconductors, λ in r²SCAN was typically 1.5 times the value inferred from experiment."], "caution": "Some of these results are doubtful; see the notes after them.", "values": {"resistivity_300K_microohm_cm": 22, "resistivity_by_axis_300K_microohm_cm": {"a": 31, "b": 16, "c": 24}, "resistivity_rise_300K_percent_per_K": 0.41, "resistivity_77K_microohm_cm": 2.4, "resistivity_of_8nm_wire_along_best_of_three_axes_300K_microohm_cm": 28, "current_weighted_mean_free_path_300K_nm": 11, "drude_lifetime_300K_fs": 18, "electronic_thermal_conductivity_by_wiedemann_franz_300K_W_per_m_K": 33, "plasma_energy_eV": 3.5, "plasma_energy_by_axis_eV": {"a": 3.1, "b": 4.1, "c": 3.2}, "root_mean_square_fermi_speed_1e6_m_per_s": 0.55, "states_of_both_spins_at_fermi_level_per_eV_per_atom": 0.27, "electron_phonon_coupling_lambda": 0.28, "transport_electron_phonon_coupling": 0.27, "phonon_energy_below_which_half_of_the_transport_coupling_lies_meV": 28, "phonon_energy_below_which_half_of_the_resistivity_at_77K_lies_meV": 14}, "structure": {"cell": {"a": 5.805, "b": 6.389, "c": 6.623}, "sites": [["Ba", "2a", 0, 0, 0], ["Ni", "4f", 0.2301, 0.5, 0], ["P", "4h", 0, 0.2495, 0.5], ["P", "4j", 0.5, 0, 0.239]], "relaxed_in": "r²SCAN", "starting_structure": "a calculated one from the Materials Project"}, "ground_state": {"method": "r²SCAN", "program": "dft", "energy_above_hull_meV_per_atom": 0, "magnetic_order": "none"}, "notes_on_the_results": {"notes": ["In μΩ cm, the resistivity is 1207 times the transport coupling, λ_tr, over the square of the plasma energy in eV, times 0.89 for how fully 300 K excites the phonons, and times 0.95 for the rest: the current favours the states that scatter least, and the bands change within kT of the Fermi level. The rise with temperature and the value at 77 K are by Ziman's formula, which at 77 K lay 10 to 80% above the full Boltzmann equation in our tests.", "The wire is a square one along b, the best of three directions at right angles, whose walls scatter every electron diffusely. Wires in other directions may differ: in our two tests on cubic metals, they gave up to 7% more in NiAl, and about twice as much in ReO₃.", "The mean free path isn't scaled to the converged plasma energy, and its convergence with the mesh for the Fermi surface wasn't checked. With an eighth of the points on the mesh for the Fermi surface, the resistivity comes out 2% lower, and changes by up to 4% along single directions, and the wire's differs by 1%. The full mesh's density of states is within 3% of the converged one. The phonons' own mesh wasn't refined. At q = (0, 0.5, 0.5) and q = (0.5, 0, 0.5) in the reciprocal axes of the cell that is given, where a distortion would double the primitive cell, the phonons are merely interpolated, so an instability there could be missed."]}, "run_times": {"this_property": ["r²SCAN single point (7 atoms, 72 k-points): 5 s on 4 vCPUs (AMD EPYC).", "r²SCAN relaxation (7 atoms, 288 k-points, 4 steps): 13 s on 4 vCPUs (AMD EPYC).", "r²SCAN relaxation (7 atoms, 9×9×9 k-mesh, 3 steps): 8 s on 16 vCPUs (AMD EPYC).", "r²SCAN DFPT electron–phonon coupling with its ground state, Boltzmann resistivity and Eliashberg equations (7 atoms, 432 k-points, 16-point q-mesh, 3,456-point fine k- and q-mesh): 31 min on 60 vCPUs (Intel Xeon).", "Together these used 31 vCPU-hours."]}}